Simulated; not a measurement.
{"property": "core-level binding energies and their shifts (XPS)", "surface": "bare Co(0001)", "species": "WOCl4 (tetrachlorooxotungsten), after a reaction on the surface. It is split into Cl3OW (bonded to the surface's Co) and Cl (bonded to the surface's Co). Within the adsorbate 1 W–Cl bond opened.", "structure_from": "r²SCAN+rVV10 in our DFT code relaxed it, after a search with a learned potential. That search was for the whole adsorbate and met this product on the way, so other products may lie lower, and the barrier to it wasn't calculated. In that functional it lies at -4.00 eV from the clean slab and the free adsorbate.", "series": ["Core levels of the products of the adsorption of compounds of W on bare Co(0001), changing the ligands", "Core levels of the products of the adsorption of WOCl4 on the close-packed faces of bare metals, changing the metal", "Core levels of the products of the adsorption of WOCl4 on the metals, nitrides and oxides that meet in selective deposition, changing the surface"], "slab": "The slab was cut from the bulk crystal, with 4 atomic layers. The lowest 2 are held at the bulk's places. Here its cell has 64 Co, W, O and 4 Cl in all, on 0.84 nm², which makes 1.19 of the added species per nm².", "definition": "A binding energy is the energy that takes one electron out of that atom's core shell, with the other electrons relaxed and the nuclei held, as in the main line of an X-ray photoelectron spectrum (XPS). It counts from the Fermi level. For a shift from a gas, the clean face's work function is added. A shift is this line less the other, so that a positive one is a higher binding energy. Its initial-state part is the change in the depth of the shell's Kohn–Sham level without a hole, and its final-state part is the rest, which is negative where the hole is better screened. Satellites, multiplets and vibrations are left out.", "method": "Plane-wave PAW DFT in VASP 6.6.1, in r²SCAN, RPBE and PBEsol, all on that one structure, with a cutoff of 450 eV, real-space projectors, Gaussian smearing of 0.15 eV, a shifted 3×3 mesh, and the Coulomb kernel cut off across the vacuum. The PAW files are Co, W_sv_GW, O and Cl_GW. Each energy is the difference of two self-consistent total energies, with and without the hole (ΔSCF). The hole is spherical and has no spin, and the rest of the core is frozen. The runs are spin-polarised, with a free moment. The electron goes to the Fermi level. Our own classical correction, for a charge and its mirror image with the calculated dipole, takes out the repulsion of the hole's periodic images. Charges are Bader's, from critic2, and count the hole's own. They're only a rough guide to a shift, since a hole makes its atom's basin swell, and the border between two atoms of one element moves easily. So a species' gain of Bader electrons overstates what the hole draws from the slab, most of all where its atom is bonded to the surface. A bond here is a distance within about 0.4 Å of the sum of two covalent radii.", "scale": "The calculation gives only differences, so each functional is made to match one measured line of each element, which no shift depends on: W 4f7/2 at 31.4 eV from the Fermi level in tungsten (as given by the X-Ray Data Booklet); Cl 2p3/2 at 207.39 eV in HCl gas (as given by Beach, 1985); O 1s at 539.9 eV in H2O gas (as given by Ozaki et al., 2016); Co 2p3/2 at 778.06 eV from the Fermi level in CoTe₂ (as given by Shelke et al., 2025).", "known_errors": "Our lab check was on faces of metals, clean and with atoms or small molecules. r²SCAN missed 19 measured shifts of the substrate's own top atoms by 0.07 eV on average, or 20% of their mean size (RPBE by 0.06 eV and PBEsol by 0.06 eV), and by 0.1 at most, and had the right sign in 15 of the 15 of 0.2 eV or more. It missed 34 binding energies by 0.20 eV on average, or 0.05% (RPBE by 0.26 eV and PBEsol by 0.27 eV), and by 0.7 at most. In a change of those from one species or surface to another it missed by 0.29 eV, or 23% of the changes' mean size. That met our own marks. It had no case like this one, with such a species on this sort of substrate, so these values' errors may be larger. A transition metal's own line in a compound is less sure: r²SCAN missed 6 measured shifts of Ti, Cr, Fe and Co between gases by 0.45 eV on average, or 18% (HSE06 by 0.30 eV). The scale of W and Co is set in a metallic crystal, and carries over to other materials less well. On such scales r²SCAN's binding energies of gases were off from measurements by -0.1 to +0.1 eV for Sn, -1.2 to -0.3 eV for Ti, -1.1 to -0.3 eV for Cr, +0.3 to +0.4 eV for Fe and +0.2 to +0.9 eV for Co (at most 0.3%), and no other element was tested. A distance between such a line and another element's has that error too, and shifts between like compounds should be surer. On the molecules by which we chose the PAW files, r²SCAN's shifts differed on average from those of all-electron PySCF, whose whole core relaxes, by 0.07 eV for W (1%; 4 molecules; 0.03 eV in the final-state part alone), 0.09 eV for Cl (3%; 7 molecules; 0.03 eV in the final-state part alone), 0.03 eV for O (2%; 8 molecules; 0.05 eV in the final-state part alone) and 0.04 eV for Co (5%; 2 molecules; 0.17 eV in the final-state part alone). In tests on Al, Cu or Ru, a line moved by 0.02 eV on average and 0.07 at most with the holes twice as far apart, at the same coverage (6 holes, in PBEsol); by 0.01 eV on average and 0.02 at most with a finer k-mesh (6 holes, in PBEsol); by 0.04 eV on average and 0.14 at most with a cutoff of 600 eV and exact projectors (6 holes, in r²SCAN). At the top of a tall species the holes' distance moved one by 0.11 eV. No thicker slab of a metal was tested. No shift of a surface species from a free molecule was checked against measurements, and such a one also has the error of the face's vacuum level. The lines are for this coverage, and include the field of the species in the other cells. In three PBEsol tests outside metals, a quarter of the coverage moved a line by 0.14 to 0.37 eV, or 14 to 27% of the species' change to the vacuum level. A line also depends on its structure: bonds 0.02 Å shorter moved one molecule's Hf 4f by 0.22 eV.", "substrate": {"about": "Its own lines are of a hole in a supercell of 36 atoms of the bulk crystal, at the slab's calculated lattice. The scales' crystals have lattices of their own, so even a pure metal's line can differ a little from the one that sets its scale.", "binding_energy_eV": {"Co 2p3/2": {"r²SCAN": 778.42, "RPBE": 778.29, "PBEsol": 778.35}}, "clean_face's_work_function_eV": {"r²SCAN": 5.01, "RPBE": 4.78, "PBEsol": 5.1}, "work_function_with_the_species_in_r²SCAN_eV": 5.25}, "lines": [{"line": "W 4f7/2", "atom": "W1", "which_is": "W in Cl3OW, bonded to O and 3 Cl, and to 3 Co of the surface", "atoms_like_it_with_itself": 1, "bond_lengths_ang": {"O": [1.75], "Cl": [2.3, 2.38, 2.56], "surface Co": [2.33, 2.79, 3.16]}, "height_over_the_clean_face's_outermost_heavy_atom_ang": 2.1, "binding_energy_eV": {"r²SCAN": 32.55, "RPBE": 32.57, "PBEsol": 32.58}, "shifts": [{"from": "free WOCl4's W bonded to O and 4 Cl", "eV": {"r²SCAN": -5.32, "RPBE": -5.06, "PBEsol": -4.73}, "initial-state_part_in_r²SCAN_eV": -2.01, "final-state_part_in_r²SCAN_eV": -3.31}], "in_r²SCAN": {"bader_charge_without_and_with_the_hole_e": [1.78, 1.36], "species'_gain_of_bader_electrons_with_the_hole": 1.18, "correction_for_the_hole's_images_already_included_eV": 0.0}}, {"line": "Cl 2p3/2", "atom": "Cl2", "which_is": "Cl, bonded to 3 Co of the surface", "atoms_like_it_with_itself": 1, "bond_lengths_ang": {"surface Co": [2.31, 2.31, 2.36]}, "height_over_the_clean_face's_outermost_heavy_atom_ang": 1.9, "binding_energy_eV": {"r²SCAN": 198.58, "RPBE": 198.65, "PBEsol": 198.68}, "shifts": [{"from": "free WOCl4's Cl bonded to W", "eV": {"r²SCAN": -2.41, "RPBE": -2.47, "PBEsol": -2.23}, "initial-state_part_in_r²SCAN_eV": 0.17, "final-state_part_in_r²SCAN_eV": -2.58}], "in_r²SCAN": {"bader_charge_without_and_with_the_hole_e": [-0.53, -0.03], "species'_gain_of_bader_electrons_with_the_hole": 0.61, "correction_for_the_hole's_images_already_included_eV": -0.01}}, {"line": "O 1s", "atom": "O3", "which_is": "O in Cl3OW, bonded to W, and to Co of the surface", "atoms_like_it_with_itself": 1, "bond_lengths_ang": {"W": [1.75], "surface Co": [2.05]}, "height_over_the_clean_face's_outermost_heavy_atom_ang": 2.1, "binding_energy_eV": {"r²SCAN": 530.18, "RPBE": 530.31, "PBEsol": 530.49}, "shifts": [{"from": "free WOCl4's O bonded to W", "eV": {"r²SCAN": -3.66, "RPBE": -3.57, "PBEsol": -3.28}, "initial-state_part_in_r²SCAN_eV": -0.96, "final-state_part_in_r²SCAN_eV": -2.7}], "in_r²SCAN": {"bader_charge_without_and_with_the_hole_e": [-0.91, -0.65], "species'_gain_of_bader_electrons_with_the_hole": 0.89, "correction_for_the_hole's_images_already_included_eV": 0.0}}, {"line": "Cl 2p3/2", "atom": "Cl4", "which_is": "Cl in Cl3OW, bonded to W, and to 2 Co of the surface", "atoms_like_it_with_itself": 1, "bond_lengths_ang": {"W": [2.56], "surface Co": [2.38, 2.48]}, "height_over_the_clean_face's_outermost_heavy_atom_ang": 2.2, "binding_energy_eV": {"r²SCAN": 198.81, "RPBE": 198.92, "PBEsol": 198.96}, "shifts": [{"from": "free WOCl4's Cl bonded to W", "eV": {"r²SCAN": -2.18, "RPBE": -2.19, "PBEsol": -1.95}, "initial-state_part_in_r²SCAN_eV": 0.38, "final-state_part_in_r²SCAN_eV": -2.56}], "in_r²SCAN": {"bader_charge_without_and_with_the_hole_e": [-0.56, -0.05], "species'_gain_of_bader_electrons_with_the_hole": 0.66, "correction_for_the_hole's_images_already_included_eV": -0.01}}, {"line": "Cl 2p3/2", "atom": "Cl5", "which_is": "Cl in Cl3OW, bonded to W, and to Co of the surface", "atoms_like_it_with_itself": 1, "bond_lengths_ang": {"W": [2.38], "surface Co": [2.35]}, "height_over_the_clean_face's_outermost_heavy_atom_ang": 2.5, "binding_energy_eV": {"r²SCAN": 198.73, "RPBE": 198.87, "PBEsol": 198.9}, "shifts": [{"from": "free WOCl4's Cl bonded to W", "eV": {"r²SCAN": -2.26, "RPBE": -2.25, "PBEsol": -2.01}, "initial-state_part_in_r²SCAN_eV": 0.22, "final-state_part_in_r²SCAN_eV": -2.48}], "in_r²SCAN": {"bader_charge_without_and_with_the_hole_e": [-0.53, -0.02], "species'_gain_of_bader_electrons_with_the_hole": 0.7, "correction_for_the_hole's_images_already_included_eV": -0.01}}, {"line": "Cl 2p3/2", "atom": "Cl6", "which_is": "Cl in Cl3OW, bonded to W", "atoms_like_it_with_itself": 1, "bond_lengths_ang": {"W": [2.3]}, "height_over_the_clean_face's_outermost_heavy_atom_ang": 3.8, "binding_energy_eV": {"r²SCAN": 198.17, "RPBE": 198.34, "PBEsol": 198.36}, "shifts": [{"from": "free WOCl4's Cl bonded to W", "eV": {"r²SCAN": -2.82, "RPBE": -2.78, "PBEsol": -2.56}, "initial-state_part_in_r²SCAN_eV": -0.76, "final-state_part_in_r²SCAN_eV": -2.06}], "in_r²SCAN": {"bader_charge_without_and_with_the_hole_e": [-0.54, 0.03], "species'_gain_of_bader_electrons_with_the_hole": 0.83, "correction_for_the_hole's_images_already_included_eV": -0.08}}, {"line": "Co 2p3/2", "atom": "Co7", "which_is": "surface Co bonded to 9 Co, and to Cl and W of the species", "atoms_like_it_with_itself": 2, "bond_lengths_ang": {"Co": "2.41 to 2.53", "species Cl": [2.38], "species W": [3.16]}, "height_over_the_clean_face's_outermost_heavy_atom_ang": 0.1, "doubt": "The atom has a moment, so its measured line is split by the hole's spin, and this is only about the mean of those parts.", "binding_energy_eV": {"r²SCAN": 778.22, "RPBE": 778.05, "PBEsol": 778.11}, "shifts": [{"from": "the substrate's own line", "eV": {"r²SCAN": -0.2, "RPBE": -0.25, "PBEsol": -0.24}, "initial-state_part_in_r²SCAN_eV": -0.18, "final-state_part_in_r²SCAN_eV": -0.02}], "in_r²SCAN": {"bader_charge_without_and_with_the_hole_e": [0.15, 0.02], "moment_without_and_with_the_hole_muB": [1.86, 0.52], "correction_for_the_hole's_images_already_included_eV": 0.0}}, {"line": "Co 2p3/2", "atom": "Co8", "which_is": "surface Co bonded to 9 Co, and to Cl of the species", "atoms_like_it_with_itself": 4, "bond_lengths_ang": {"Co": "2.41 to 2.54", "species Cl": [2.31]}, "height_over_the_clean_face's_outermost_heavy_atom_ang": 0.1, "doubt": "The atom has a moment, so its measured line is split by the hole's spin, and this is only about the mean of those parts.", "binding_energy_eV": {"r²SCAN": 778.28, "RPBE": 778.1, "PBEsol": 778.15}, "shifts": [{"from": "the substrate's own line", "eV": {"r²SCAN": -0.13, "RPBE": -0.19, "PBEsol": -0.2}, "initial-state_part_in_r²SCAN_eV": -0.16, "final-state_part_in_r²SCAN_eV": 0.03}], "in_r²SCAN": {"bader_charge_without_and_with_the_hole_e": [0.13, 0.0], "moment_without_and_with_the_hole_muB": [1.85, 0.53], "range_of_the_like_atoms'_initial-state_shifts_from_this_one_eV": [-0.02, 0.04], "correction_for_the_hole's_images_already_included_eV": 0.0}}, {"line": "Co 2p3/2", "atom": "Co9", "which_is": "surface Co bonded to 9 Co, and to O of the species", "atoms_like_it_with_itself": 1, "bond_lengths_ang": {"Co": "2.41 to 2.56", "species O": [2.05]}, "height_over_the_clean_face's_outermost_heavy_atom_ang": 0.1, "doubt": "The atom has a moment, so its measured line is split by the hole's spin, and this is only about the mean of those parts.", "binding_energy_eV": {"r²SCAN": 778.35, "RPBE": 778.19, "PBEsol": 778.25}, "shifts": [{"from": "the substrate's own line", "eV": {"r²SCAN": -0.06, "RPBE": -0.1, "PBEsol": -0.1}, "initial-state_part_in_r²SCAN_eV": -0.04, "final-state_part_in_r²SCAN_eV": -0.02}], "in_r²SCAN": {"bader_charge_without_and_with_the_hole_e": [0.16, 0.04], "moment_without_and_with_the_hole_muB": [1.83, 0.51], "correction_for_the_hole's_images_already_included_eV": 0.0}}, {"line": "Co 2p3/2", "atom": "Co10", "which_is": "surface Co bonded to 9 Co, and to W of the species", "atoms_like_it_with_itself": 1, "bond_lengths_ang": {"Co": "2.33 to 2.56", "species W": [2.33]}, "height_over_the_clean_face's_outermost_heavy_atom_ang": -0.1, "doubt": "The atom has a moment, so its measured line is split by the hole's spin, and this is only about the mean of those parts.", "binding_energy_eV": {"r²SCAN": 778.61, "RPBE": 778.48, "PBEsol": 778.51}, "shifts": [{"from": "the substrate's own line", "eV": {"r²SCAN": 0.19, "RPBE": 0.18, "PBEsol": 0.16}, "initial-state_part_in_r²SCAN_eV": 0.03, "final-state_part_in_r²SCAN_eV": 0.16}], "in_r²SCAN": {"bader_charge_without_and_with_the_hole_e": [-0.26, -0.31], "moment_without_and_with_the_hole_muB": [1.46, 0.34], "correction_for_the_hole's_images_already_included_eV": 0.0}}], "agreement_of_the_functionals": {"shifts_whose_sign_they_agree_on": 9, "shifts_whose_sign_they_disagree_on": 0, "other_shifts_within_0.1_eV_of_zero_in_one_or_more": 1, "their_mean_span": "0.21 eV, or 11% of the shifts' mean size"}, "clean_face's_top_atoms'_binding_energies_in_r²SCAN_eV": ["Co bonded to 9 Co, 0.0 Å deep: 778.28", "Co bonded to 12 Co, 1.9 Å deep: 778.47"], "structure": {"about": "In Å, with z along the outward normal. The atoms with lines are numbered, and the rest of the species and the slab's nearest atoms follow.", "cell_ang": [[9.853, 0.0, 0.0], [-4.927, 8.533, 0.0], [0.0, 0.0, 20.0]], "atoms": ["W1 0.00 0.00 0.00", "Cl2 3.07 3.39 -0.24", "O3 -0.43 -1.69 0.01", "Cl4 2.45 -0.72 0.06", "Cl5 -2.22 0.76 0.38", "Cl6 0.67 1.44 1.67", "Co7 1.78 -1.63 -2.03", "Co8 4.27 2.62 -2.05", "Co9 -0.70 -1.68 -2.01", "Co10 0.53 0.56 -2.19", "Co 2.98 4.80 -2.07", "Co -0.73 1.22 -4.04", "Co 1.80 1.23 -4.05", "Co -1.93 0.53 -1.94", "Co 0.53 -0.94 -4.02", "Co 1.73 2.63 -2.03", "Co 4.22 1.22 -4.01", "Co 2.99 -0.90 -4.00", "Co -0.71 -3.04 -4.02", "Co 5.46 3.35 -4.05", "Co 5.46 0.50 -2.13", "Co 6.70 2.65 -2.13", "Co -0.68 2.67 -2.12", "Co 3.01 3.36 -4.00", "Co 1.77 -3.04 -4.03", "Co 2.98 0.49 -2.03", "Co -1.91 -0.89 -3.99", "Co 0.57 -3.77 -2.15", "Co -3.16 -1.63 -2.15", "Co 3.01 -3.77 -2.13", "Co 4.26 -1.64 -2.11", "Co 0.55 3.34 -4.04", "Co 6.70 1.21 -4.01", "Co -3.15 -3.05 -4.04"]}, "run_times": ["the ground state of a slab in VASP, in PBEsol and then RPBE and then r²SCAN (70 atoms): 4,784 s on 16 vCPUs (Intel Xeon).", "a core hole of a slab in VASP, in PBEsol and then RPBE and then r²SCAN, 10 runs (70 atoms): 4,526 to 10,141 s each on 16 vCPUs (AMD EPYC, Intel Xeon)."]}